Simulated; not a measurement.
{"material": "amorphous GeMgO₃ on 4H-SiC", "family": "amorphous insulators on GaN and silicon carbide", "design": {"channel": "4H-SiC", "host": "Ge", "guest": "Mg", "share": 0.5, "nitrogen": 0}, "what": "one periodic stack of amorphous GeMgO₃ and 4H-SiC(0001), with two interfaces", "formula": "Mg22C120Ge22H24O78Si120", "method": "Quenched from the melt with the learned potential PET-MAD, and partly relaxed in r²SCAN with the channel's inner planes held. The barriers use this stack's line-up, HSE06 edges for the channel, and dielectric-dependent PBE0 edges for the vibrating glass. The channel is two mirrored halves, whose backs are capped with hydrogen and face each other across a gap.", "check_against_measurements": {"summary": "Barriers for holes were compared with 18 photoemission values from three groups, mostly of simple oxides on GaN. A change of insulator within one group's values was 0.63 eV off, against 1.03 eV for predicting no change, but among the metal oxides alone it was hardly better than predicting no change. Barriers for electrons failed the same check (1.6 eV off, no better than no change), and oxynitrides, the interface's own dipole and the other properties are unchecked.", "properties": {"barrier for holes": {"bar": "missed, with an error in a change of 0.63 eV, where 0.5 was allowed and predicting no change gives 1.03", "least_change_taken_as_resolved": "0.65 eV"}}, "failed": {"barrier for electrons": "an error in a change of 1.63 eV, against a bar of 0.50 and 1.60 for predicting no change"}}, "known_limit": "Against 12 measured cases on GaN and SiC, ten of this method's conduction edges were within about 0.8 eV, as often high as low. MgO's was about 3 eV too low, and that of an oxide of Al and Ti 1.5 eV too high. So a change in the barrier for electrons between insulators was no better than predicting none.", "caveats": ["By our own rule, a cell is partly crystallised if its cations' strongest Bragg peak is over half a perfect crystal's. Glassy ones have 0.15 to 0.4 of it, and some lie between.", "The hybrid's gaps of these glasses can miss those of real films by about 2 eV either way. Silica's is 9.9 eV against a measured 8.9 (Afanas'ev and Stesmans, 2000), and MgO's barriers on GaN are 2.3 eV for holes and 0.1 for electrons, against a measured 1.2 and 2.8 (Supardan and colleagues, 2019)."], "quench_ps": 13.8, "partly_crystallised": false, "strongest_bragg_peak_of_the_cations": 0.293, "barriers_ev": {"electrons": 0.327, "holes": 2.47}, "r2scan_gap_at_one_k_point_ev": 0.044, "largest_force_left_ev_angstrom": 0.885, "structure_from_learned_potential": {"lattice_angstrom": [[9.228, 5.328, 0.0], [-9.228, 5.328, 0.0], [0.0, 0.0, 44.867]], "sites_fractional": [["Si", 0.0022, 0.5001, 0.611], ["Si", 0.1697, 0.8371, 0.6115], ["Si", 0.0053, 0.0054, 0.6112], ["Si", 0.168, 0.3335, 0.6099], ["Si", 0.3348, 0.668, 0.6115], ["Si", 0.3318, 0.1682, 0.6119], ["Si", 0.5019, 0.5032, 0.6123], ["Si", 0.6624, 0.8327, 0.6114], ["Si", 0.5019, 0.9996, 0.6109], ["Si", 0.6674, 0.3352, 0.6115], ["Si", 0.8353, 0.6718, 0.6114], ["Si", 0.8387, 0.1748, 0.6117], ["C", 0.168, 0.6687, 0.5971], ["C", 0.3364, 0.0037, 0.597], ["C", 0.1688, 0.1691, 0.5957], ["C", 0.3344, 0.5016, 0.5968], ["C", 0.4992, 0.8336, 0.596], ["C", 0.5001, 0.3347, 0.5975], ["C", 0.6672, 0.6691, 0.5966], ["C", 0.8337, 0.0021, 0.5984], ["C", 0.6685, 0.1683, 0.5972], ["C", 0.835, 0.5021, 0.5973], ["C", 0.0033, 0.8374, 0.5966], ["C", 0.003, 0.3359, 0.5957], ["Si", 0.1668, 0.667, 0.5552], ["Si", 0.3338, 0.0008, 0.5552], ["Si", 0.1672, 0.1669, 0.5545], ["Si", 0.3336, 0.5004, 0.5551], ["Si", 0.4996, 0.833, 0.5547], ["Si", 0.4998, 0.3335, 0.5555], ["Si", 0.6665, 0.667, 0.5551], ["Si", 0.8332, 0.0002, 0.5557], ["Si", 0.6669, 0.1669, 0.5552], ["Si", 0.8335, 0.5003, 0.5553], ["Si", 0.0005, 0.834, 0.5551], ["Si", 0.0004, 0.3337, 0.5545], ["C", 0.1667, 0.5, 0.5408], ["C", 0.3333, 0.8333, 0.5408], ["C", 0.1667, 1.0, 0.5408], ["C", 0.3333, 0.3333, 0.5408], ["C", 0.5, 0.6667, 0.5408], ["C", 0.5, 0.1667, 0.5408], ["C", 0.6667, 0.5, 0.5408], ["C", 0.8333, 0.8333, 0.5408], ["C", 0.6667, 1.0, 0.5408], ["C", 0.8333, 0.3333, 0.5408], ["C", 0.0, 0.6667, 0.5408], ["C", 0.0, 0.1667, 0.5408], ["Si", 0.1667, 0.5, 0.4986], ["Si", 0.3333, 0.8333, 0.4986], ["Si", 0.1667, 1.0, 0.4986], ["Si", 0.3333, 0.3333, 0.4986], ["Si", 0.5, 0.6667, 0.4986], ["Si", 0.5, 0.1667, 0.4986], ["Si", 0.6667, 0.5, 0.4986], ["Si", 0.8333, 0.8333, 0.4986], ["Si", 0.6667, 1.0, 0.4986], ["Si", 0.8333, 0.3333, 0.4986], ["Si", 0.0, 0.6667, 0.4986], ["Si", 0.0, 0.1667, 0.4986], ["C", 0.1667, 0.6667, 0.4845], ["C", 0.3333, 0.0, 0.4845], ["C", 0.1667, 0.1667, 0.4845], ["C", 0.3333, 0.5, 0.4845], ["C", 0.5, 0.8333, 0.4845], ["C", 0.5, 0.3333, 0.4845], ["C", 0.6667, 0.6667, 0.4845], ["C", 0.8333, 0.0, 0.4845], ["C", 0.6667, 0.1667, 0.4845], ["C", 0.8333, 0.5, 0.4845], ["C", 0.0, 0.8333, 0.4845], ["C", 0.0, 0.3333, 0.4845], ["Si", 0.1667, 0.6667, 0.4424], ["Si", 0.3333, 0.0, 0.4424], ["Si", 0.1667, 0.1667, 0.4424], ["Si", 0.3333, 0.5, 0.4424], ["Si", 0.5, 0.8333, 0.4424], ["Si", 0.5, 0.3333, 0.4424], ["Si", 0.6667, 0.6667, 0.4424], ["Si", 0.8333, 0.0, 0.4424], ["Si", 0.6667, 0.1667, 0.4424], ["Si", 0.8333, 0.5, 0.4424], ["Si", 0.0, 0.8333, 0.4424], ["Si", 0.0, 0.3333, 0.4424], ["C", 1.0, 0.5, 0.4285], ["C", 0.1667, 0.8333, 0.4285], ["C", 0.0, 0.0, 0.4285], ["C", 0.1667, 0.3333, 0.4285], ["C", 0.3333, 0.6667, 0.4285], ["C", 0.3333, 0.1667, 0.4285], ["C", 0.5, 0.5, 0.4285], ["C", 0.6667, 0.8333, 0.4285], ["C", 0.5, 1.0, 0.4285], ["C", 0.6667, 0.3333, 0.4285], ["C", 0.8333, 0.6667, 0.4285], ["C", 0.8333, 0.1667, 0.4285], ["Si", 1.0, 0.5, 0.3863], ["Si", 0.1667, 0.8333, 0.3863], ["Si", 0.0, 0.0, 0.3863], ["Si", 0.1667, 0.3333, 0.3863], ["Si", 0.3333, 0.6667, 0.3863], ["Si", 0.3333, 0.1667, 0.3863], ["Si", 0.5, 0.5, 0.3863], ["Si", 0.6667, 0.8333, 0.3863], ["Si", 0.5, 1.0, 0.3863], ["Si", 0.6667, 0.3333, 0.3863], ["Si", 0.8333, 0.6667, 0.3863], ["Si", 0.8333, 0.1667, 0.3863], ["C", 0.1667, 0.6667, 0.3723], ["C", 0.3333, 0.0, 0.3723], ["C", 0.1667, 0.1667, 0.3723], ["C", 0.3333, 0.5, 0.3723], ["C", 0.5, 0.8333, 0.3723], ["C", 0.5, 0.3333, 0.3723], ["C", 0.6667, 0.6667, 0.3723], ["C", 0.8333, 0.0, 0.3723], ["C", 0.6667, 0.1667, 0.3723], ["C", 0.8333, 0.5, 0.3723], ["C", 0.0, 0.8333, 0.3723], ["C", 0.0, 0.3333, 0.3723], ["H", 0.1667, 0.6667, 0.3484], ["H", 0.3333, 0.0, 0.3484], ["H", 0.1667, 0.1667, 0.3484], ["H", 0.3333, 0.5, 0.3484], ["H", 0.5, 0.8333, 0.3484], ["H", 0.5, 0.3333, 0.3484], ["H", 0.6667, 0.6667, 0.3484], ["H", 0.8333, 0.0, 0.3484], ["H", 0.6667, 0.1667, 0.3484], ["H", 0.8333, 0.5, 0.3484], ["H", 0.0, 0.8333, 0.3484], ["H", 0.0, 0.3333, 0.3484], ["Si", 0.0026, 0.5029, 0.0003], ["Si", 0.1709, 0.8405, 0.0003], ["Si", 0.0008, 0.0011, 0.9989], ["Si", 0.1669, 0.3391, 0.999], ["Si", 0.3327, 0.6694, 0.9996], ["Si", 0.3335, 0.1711, 0.9991], ["Si", 0.5022, 0.5054, 0.9986], ["Si", 0.6631, 0.834, 0.0001], ["Si", 0.4957, 0.0043, 0.9979], ["Si", 0.6717, 0.3393, 0.9966], ["Si", 0.8388, 0.6718, 0.9987], ["Si", 0.8323, 0.1679, 0.9998], ["C", 0.1686, 0.6717, 0.0145], ["C", 0.3341, 0.0063, 0.0145], ["C", 0.1677, 0.1715, 0.0133], ["C", 0.3347, 0.5038, 0.0143], ["C", 0.4971, 0.8375, 0.0137], ["C", 0.5015, 0.3369, 0.0127], ["C", 0.669, 0.6691, 0.014], ["C", 0.8328, 0.0007, 0.0144], ["C", 0.6646, 0.169, 0.013], ["C", 0.8358, 0.5033, 0.0139], ["C", 0.0033, 0.8367, 0.0144], ["C", 0.0001, 0.335, 0.0145], ["Si", 0.167, 0.6676, 0.0559], ["Si", 0.3338, 0.0014, 0.0559], ["Si", 0.1669, 0.1677, 0.0554], ["Si", 0.3338, 0.5006, 0.0557], ["Si", 0.4994, 0.8344, 0.0555], ["Si", 0.5005, 0.334, 0.0549], ["Si", 0.6672, 0.6668, 0.0555], ["Si", 0.8333, 0.9999, 0.0557], ["Si", 0.6659, 0.1671, 0.055], ["Si", 0.8334, 0.5002, 0.0554], ["Si", 0.0003, 0.8336, 0.0558], ["Si", 1.0, 0.3333, 0.0559], ["C", 0.1667, 0.5, 0.07], ["C", 0.3333, 0.8333, 0.07], ["C", 0.1667, 1.0, 0.07], ["C", 0.3333, 0.3333, 0.07], ["C", 0.5, 0.6667, 0.07], ["C", 0.5, 0.1667, 0.07], ["C", 0.6667, 0.5, 0.07], ["C", 0.8333, 0.8333, 0.07], ["C", 0.6667, 1.0, 0.07], ["C", 0.8333, 0.3333, 0.07], ["C", 0.0, 0.6667, 0.07], ["C", 0.0, 0.1667, 0.07], ["Si", 0.1667, 0.5, 0.1122], ["Si", 0.3333, 0.8333, 0.1122], ["Si", 0.1667, 1.0, 0.1122], ["Si", 0.3333, 0.3333, 0.1122], ["Si", 0.5, 0.6667, 0.1122], ["Si", 0.5, 0.1667, 0.1122], ["Si", 0.6667, 0.5, 0.1122], ["Si", 0.8333, 0.8333, 0.1122], ["Si", 0.6667, 1.0, 0.1122], ["Si", 0.8333, 0.3333, 0.1122], ["Si", 0.0, 0.6667, 0.1122], ["Si", 0.0, 0.1667, 0.1122], ["C", 0.1667, 0.6667, 0.1263], ["C", 0.3333, 0.0, 0.1263], ["C", 0.1667, 0.1667, 0.1263], ["C", 0.3333, 0.5, 0.1263], ["C", 0.5, 0.8333, 0.1263], ["C", 0.5, 0.3333, 0.1263], ["C", 0.6667, 0.6667, 0.1263], ["C", 0.8333, 0.0, 0.1263], ["C", 0.6667, 0.1667, 0.1263], ["C", 0.8333, 0.5, 0.1263], ["C", 0.0, 0.8333, 0.1263], ["C", 0.0, 0.3333, 0.1263], ["Si", 0.1667, 0.6667, 0.1684], ["Si", 0.3333, 0.0, 0.1684], ["Si", 0.1667, 0.1667, 0.1684], ["Si", 0.3333, 0.5, 0.1684], ["Si", 0.5, 0.8333, 0.1684], ["Si", 0.5, 0.3333, 0.1684], ["Si", 0.6667, 0.6667, 0.1684], ["Si", 0.8333, 0.0, 0.1684], ["Si", 0.6667, 0.1667, 0.1684], ["Si", 0.8333, 0.5, 0.1684], ["Si", 0.0, 0.8333, 0.1684], ["Si", 0.0, 0.3333, 0.1684], ["C", 1.0, 0.5, 0.1823], ["C", 0.1667, 0.8333, 0.1823], ["C", 0.0, 0.0, 0.1823], ["C", 0.1667, 0.3333, 0.1823], ["C", 0.3333, 0.6667, 0.1823], ["C", 0.3333, 0.1667, 0.1823], ["C", 0.5, 0.5, 0.1823], ["C", 0.6667, 0.8333, 0.1823], ["C", 0.5, 1.0, 0.1823], ["C", 0.6667, 0.3333, 0.1823], ["C", 0.8333, 0.6667, 0.1823], ["C", 0.8333, 0.1667, 0.1823], ["Si", 1.0, 0.5, 0.2245], ["Si", 0.1667, 0.8333, 0.2245], ["Si", 0.0, 0.0, 0.2245], ["Si", 0.1667, 0.3333, 0.2245], ["Si", 0.3333, 0.6667, 0.2245], ["Si", 0.3333, 0.1667, 0.2245], ["Si", 0.5, 0.5, 0.2245], ["Si", 0.6667, 0.8333, 0.2245], ["Si", 0.5, 1.0, 0.2245], ["Si", 0.6667, 0.3333, 0.2245], ["Si", 0.8333, 0.6667, 0.2245], ["Si", 0.8333, 0.1667, 0.2245], ["C", 0.1667, 0.6667, 0.2385], ["C", 0.3333, 0.0, 0.2385], ["C", 0.1667, 0.1667, 0.2385], ["C", 0.3333, 0.5, 0.2385], ["C", 0.5, 0.8333, 0.2385], ["C", 0.5, 0.3333, 0.2385], ["C", 0.6667, 0.6667, 0.2385], ["C", 0.8333, 0.0, 0.2385], ["C", 0.6667, 0.1667, 0.2385], ["C", 0.8333, 0.5, 0.2385], ["C", 0.0, 0.8333, 0.2385], ["C", 0.0, 0.3333, 0.2385], ["H", 0.1667, 0.6667, 0.2624], ["H", 0.3333, 0.0, 0.2624], ["H", 0.1667, 0.1667, 0.2624], ["H", 0.3333, 0.5, 0.2624], ["H", 0.5, 0.8333, 0.2624], ["H", 0.5, 0.3333, 0.2624], ["H", 0.6667, 0.6667, 0.2624], ["H", 0.8333, 0.0, 0.2624], ["H", 0.6667, 0.1667, 0.2624], ["H", 0.8333, 0.5, 0.2624], ["H", 0.0, 0.8333, 0.2624], ["H", 0.0, 0.3333, 0.2624], ["O", 0.1752, 0.8404, 0.6475], ["Mg", 0.6907, 0.0025, 0.7652], ["O", 0.0295, 0.6767, 0.82], ["O", 0.3019, 0.8113, 0.7883], ["O", 0.3455, 0.6654, 0.7445], ["O", 0.5015, 0.2874, 0.8591], ["O", 0.1357, 0.642, 0.9167], ["O", 0.5424, 0.0283, 0.7487], ["O", 0.6655, 0.9859, 0.6962], ["O", 0.0363, 0.4832, 0.8636], ["O", 0.7586, 0.5832, 0.7641], ["O", 0.6349, 0.2827, 0.8004], ["O", 0.1969, 0.0421, 0.8484], ["Ge", 0.0106, 0.5023, 0.8253], ["Mg", 0.6657, 0.7633, 0.8232], ["Mg", 0.1746, 0.3826, 0.8847], ["O", 0.8436, 0.2129, 0.7763], ["O", 0.6378, 0.823, 0.6475], ["Ge", 0.1339, 0.0417, 0.8848], ["O", 0.8456, 0.8433, 0.8007], ["O", 0.1759, 0.3571, 0.963], ["Mg", 0.5037, 0.6713, 0.9369], ["O", 0.4549, 0.9817, 0.8407], ["O", 0.6636, 0.3322, 0.6472], ["Ge", 0.6217, 0.9984, 0.836], ["Mg", 0.1415, 0.5193, 0.7382], ["Ge", 0.8371, 0.006, 0.7018], ["Mg", 0.3989, 0.1264, 0.8293], ["O", 0.8364, 0.6861, 0.6466], ["O", 0.6777, 0.7398, 0.9098], ["O", 0.4679, 0.2739, 0.7506], ["Ge", 0.3538, 0.7226, 0.816], ["Ge", 0.8035, 0.7619, 0.766], ["O", 0.6138, 0.9033, 0.8031], ["Ge", 0.4518, 0.4071, 0.841], ["O", 0.9937, 0.1761, 0.6901], ["O", 0.7736, 0.1709, 0.8376], ["Mg", 0.674, 0.6533, 0.6745], ["O", 0.1375, 0.4764, 0.6939], ["Ge", 0.9778, 0.3399, 0.6742], ["O", 0.327, 0.1666, 0.9619], ["Mg", 0.2197, 0.3602, 0.8064], ["O", 0.8287, 0.1581, 0.9644], ["Ge", 0.7718, 0.8964, 0.8893], ["O", 0.9957, 0.9941, 0.9637], ["O", 0.5255, 0.1826, 0.6971], ["Mg", 0.1689, 0.6725, 0.6743], ["Ge", 0.1135, 0.7502, 0.7855], ["O", 0.049, 0.6215, 0.7572], ["Mg", 0.3611, 0.8463, 0.7393], ["O", 0.0455, 0.7095, 0.6989], ["Ge", 0.1693, 0.518, 0.9404], ["Mg", 0.3396, 0.006, 0.6743], ["O", 0.8738, 0.5937, 0.9071], ["Mg", 0.8013, 0.2187, 0.9258], ["O", 0.0456, 0.1628, 0.8031], ["O", 0.3385, 0.669, 0.648], ["O", 0.7996, 0.0458, 0.9094], ["O", 0.8315, 0.85, 0.691], ["Ge", 0.0042, 0.1856, 0.766], ["O", 0.0228, 0.5089, 0.9648], ["O", 0.5242, 0.3997, 0.9136], ["O", 0.2943, 0.9829, 0.7336], ["Mg", 0.5735, 0.4207, 0.7821], ["Ge", 0.686, 0.3479, 0.6857], ["O", 0.6632, 0.8785, 0.8574], ["Ge", 0.1641, 0.1704, 0.6731], ["O", 0.8667, 0.0509, 0.7413], ["O", 0.6493, 0.8306, 0.9646], ["O", 0.7368, 0.3076, 0.8963], ["O", 0.8537, 0.2023, 0.6472], ["O", 0.1459, 0.0158, 0.6954], ["Ge", 0.3262, 0.0189, 0.9406], ["O", 0.1635, 0.9434, 0.9144], ["O", 0.1458, 0.363, 0.7591], ["Mg", 0.311, 0.3177, 0.7387], ["O", 0.6847, 0.3541, 0.9614], ["Ge", 0.4804, 0.1376, 0.7356], ["O", 0.0267, 0.0202, 0.6471], ["O", 0.4412, 0.0994, 0.9091], ["O", 0.595, 0.5603, 0.8254], ["O", 0.1774, 0.5312, 0.8103], ["Mg", 0.0432, 0.9859, 0.8167], ["Ge", 0.56, 0.2774, 0.8963], ["Mg", 0.0258, 0.7449, 0.9343], ["O", 0.2914, 0.3153, 0.6953], ["O", 0.3286, 0.6627, 0.9633], ["O", 0.4597, 0.4987, 0.7566], ["O", 0.186, 0.8579, 0.9639], ["Ge", 0.495, 0.6487, 0.7366], ["O", 0.1676, 0.3254, 0.6464], ["Ge", 0.124, 0.9735, 0.7375], ["O", 0.9435, 0.9357, 0.874], ["Mg", 0.3323, 0.3419, 0.9342], ["O", 0.1247, 0.9191, 0.7816], ["O", 0.8519, 0.6767, 0.9631], ["Mg", 0.8937, 0.6111, 0.7273], ["Mg", 0.3339, 0.4939, 0.6732], ["O", 0.9447, 0.824, 0.739], ["O", 0.3062, 0.5108, 0.9169], ["O", 0.5071, 0.6637, 0.6969], ["Mg", 0.997, 0.8288, 0.6736], ["O", 0.5025, 0.5124, 0.6478], ["O", 0.6603, 0.7914, 0.752], ["Mg", 0.7014, 0.5269, 0.9366], ["O", 0.5043, 0.5123, 0.9627], ["O", 0.3794, 0.2975, 0.8085], ["Ge", 0.5203, 0.8553, 0.6732], ["O", 0.4707, 0.0063, 0.9619], ["Mg", 0.8275, 0.9856, 0.948], ["Ge", 0.7959, 0.2887, 0.807], ["O", 0.2995, 0.4209, 0.8497], ["O", 0.7093, 0.5083, 0.6999], ["O", 0.3691, 0.84, 0.6934], ["O", 0.0077, 0.3713, 0.9151], ["O", 0.8398, 0.3379, 0.6978], ["O", 0.1386, 0.134, 0.7492], ["O", 0.4968, 0.9857, 0.6471], ["Ge", 0.9666, 0.5039, 0.8986], ["O", 0.0137, 0.4947, 0.6471], ["O", 0.3136, 0.1566, 0.6482], ["O", 0.1876, 0.2116, 0.8999]]}, "structure_after_r2scan": {"lattice_angstrom": [[9.228, 5.328, 0.0], [-9.228, 5.328, 0.0], [0.0, 0.0, 44.867]], "sites_fractional": [["Si", 0.9998, 0.4967, 0.6106], ["Si", 0.1668, 0.8329, 0.611], ["Si", 0.0019, 0.0008, 0.6106], ["Si", 0.1649, 0.3302, 0.6095], ["Si", 0.3338, 0.6657, 0.6113], ["Si", 0.3297, 0.1651, 0.6112], ["Si", 0.4999, 0.5003, 0.6122], ["Si", 0.6616, 0.8308, 0.611], ["Si", 0.5006, 0.999, 0.6095], ["Si", 0.6653, 0.332, 0.6113], ["Si", 0.832, 0.6668, 0.6115], ["Si", 0.836, 0.1708, 0.611], ["C", 0.1662, 0.6654, 0.5973], ["C", 0.3336, 0.0003, 0.597], ["C", 0.1661, 0.1659, 0.5959], ["C", 0.332, 0.4985, 0.5972], ["C", 0.4978, 0.8316, 0.5961], ["C", 0.4981, 0.3319, 0.5977], ["C", 0.665, 0.6662, 0.597], ["C", 0.8317, 0.999, 0.5983], ["C", 0.6669, 0.1662, 0.5969], ["C", 0.8326, 0.4986, 0.5975], ["C", 0.9999, 0.8328, 0.5969], ["C", 0.0006, 0.3327, 0.5958], ["Si", 0.1668, 0.6666, 0.5551], ["Si", 0.3335, 0.0005, 0.5549], ["Si", 0.167, 0.1668, 0.5544], ["Si", 0.3334, 0.5001, 0.5551], ["Si", 0.4996, 0.8329, 0.5545], ["Si", 0.4997, 0.3333, 0.5553], ["Si", 0.6666, 0.6668, 0.5551], ["Si", 0.833, 0.9998, 0.5554], ["Si", 0.6671, 0.167, 0.5549], ["Si", 0.8333, 0.5, 0.5552], ["Si", 0.0001, 0.8334, 0.555], ["Si", 0.0003, 0.3335, 0.5544], ["C", 0.1667, 0.5, 0.5408], ["C", 0.3333, 0.8333, 0.5408], ["C", 0.1667, 1.0, 0.5408], ["C", 0.3333, 0.3333, 0.5408], ["C", 0.5, 0.6667, 0.5408], ["C", 0.5, 0.1667, 0.5408], ["C", 0.6667, 0.5, 0.5408], ["C", 0.8333, 0.8333, 0.5408], ["C", 0.6667, 1.0, 0.5408], ["C", 0.8333, 0.3333, 0.5408], ["C", 0.0, 0.6667, 0.5408], ["C", 0.0, 0.1667, 0.5408], ["Si", 0.1667, 0.5, 0.4986], ["Si", 0.3333, 0.8333, 0.4986], ["Si", 0.1667, 1.0, 0.4986], ["Si", 0.3333, 0.3333, 0.4986], ["Si", 0.5, 0.6667, 0.4986], ["Si", 0.5, 0.1667, 0.4986], ["Si", 0.6667, 0.5, 0.4986], ["Si", 0.8333, 0.8333, 0.4986], ["Si", 0.6667, 1.0, 0.4986], ["Si", 0.8333, 0.3333, 0.4986], ["Si", 0.0, 0.6667, 0.4986], ["Si", 0.0, 0.1667, 0.4986], ["C", 0.1667, 0.6667, 0.4845], ["C", 0.3333, 0.0, 0.4845], ["C", 0.1667, 0.1667, 0.4845], ["C", 0.3333, 0.5, 0.4845], ["C", 0.5, 0.8333, 0.4845], ["C", 0.5, 0.3333, 0.4845], ["C", 0.6667, 0.6667, 0.4845], ["C", 0.8333, 0.0, 0.4845], ["C", 0.6667, 0.1667, 0.4845], ["C", 0.8333, 0.5, 0.4845], ["C", 0.0, 0.8333, 0.4845], ["C", 0.0, 0.3333, 0.4845], ["Si", 0.1667, 0.6667, 0.4424], ["Si", 0.3333, 0.0, 0.4424], ["Si", 0.1667, 0.1667, 0.4424], ["Si", 0.3333, 0.5, 0.4424], ["Si", 0.5, 0.8333, 0.4424], ["Si", 0.5, 0.3333, 0.4424], ["Si", 0.6667, 0.6667, 0.4424], ["Si", 0.8333, 0.0, 0.4424], ["Si", 0.6667, 0.1667, 0.4424], ["Si", 0.8333, 0.5, 0.4424], ["Si", 0.0, 0.8333, 0.4424], ["Si", 0.0, 0.3333, 0.4424], ["C", 1.0, 0.5, 0.4285], ["C", 0.1667, 0.8333, 0.4285], ["C", 0.0, 0.0, 0.4285], ["C", 0.1667, 0.3333, 0.4285], ["C", 0.3333, 0.6667, 0.4285], ["C", 0.3333, 0.1667, 0.4285], ["C", 0.5, 0.5, 0.4285], ["C", 0.6667, 0.8333, 0.4285], ["C", 0.5, 1.0, 0.4285], ["C", 0.6667, 0.3333, 0.4285], ["C", 0.8333, 0.6667, 0.4285], ["C", 0.8333, 0.1667, 0.4285], ["Si", 1.0, 0.5, 0.3863], ["Si", 0.1667, 0.8333, 0.3863], ["Si", 0.0, 0.0, 0.3863], ["Si", 0.1667, 0.3333, 0.3863], ["Si", 0.3333, 0.6667, 0.3863], ["Si", 0.3333, 0.1667, 0.3863], ["Si", 0.5, 0.5, 0.3863], ["Si", 0.6667, 0.8333, 0.3863], ["Si", 0.5, 1.0, 0.3863], ["Si", 0.6667, 0.3333, 0.3863], ["Si", 0.8333, 0.6667, 0.3863], ["Si", 0.8333, 0.1667, 0.3863], ["C", 0.1667, 0.6667, 0.3723], ["C", 0.3333, 0.0, 0.3723], ["C", 0.1667, 0.1667, 0.3723], ["C", 0.3333, 0.5, 0.3723], ["C", 0.5, 0.8333, 0.3723], ["C", 0.5, 0.3333, 0.3723], ["C", 0.6667, 0.6667, 0.3723], ["C", 0.8333, 0.0, 0.3723], ["C", 0.6667, 0.1667, 0.3723], ["C", 0.8333, 0.5, 0.3723], ["C", 0.0, 0.8333, 0.3723], ["C", 0.0, 0.3333, 0.3723], ["H", 0.1667, 0.6667, 0.3484], ["H", 0.3333, 0.0, 0.3484], ["H", 0.1667, 0.1667, 0.3484], ["H", 0.3333, 0.5, 0.3484], ["H", 0.5, 0.8333, 0.3484], ["H", 0.5, 0.3333, 0.3484], ["H", 0.6667, 0.6667, 0.3484], ["H", 0.8333, 0.0, 0.3484], ["H", 0.6667, 0.1667, 0.3484], ["H", 0.8333, 0.5, 0.3484], ["H", 0.0, 0.8333, 0.3484], ["H", 0.0, 0.3333, 0.3484], ["Si", 0.0036, 0.5013, 0.9999], ["Si", 0.1706, 0.8368, 0.001], ["Si", 0.0025, 0.0002, 0.999], ["Si", 0.1675, 0.3363, 0.9994], ["Si", 0.3334, 0.6668, 1.0], ["Si", 0.3334, 0.1672, 0.9993], ["Si", 0.5024, 0.5012, 0.9988], ["Si", 0.6623, 0.8305, 0.0003], ["Si", 0.4959, 0.0013, 0.9984], ["Si", 0.6713, 0.3376, 0.9964], ["Si", 0.8385, 0.6695, 0.9984], ["Si", 0.8325, 0.1676, 0.9995], ["C", 0.1678, 0.6679, 0.0144], ["C", 0.3331, 0.0027, 0.0147], ["C", 0.1673, 0.1684, 0.0133], ["C", 0.3344, 0.5003, 0.0142], ["C", 0.497, 0.8344, 0.0137], ["C", 0.5001, 0.3326, 0.0128], ["C", 0.6681, 0.6653, 0.0137], ["C", 0.8314, 0.9981, 0.0139], ["C", 0.6639, 0.1663, 0.0129], ["C", 0.8352, 0.5, 0.0135], ["C", 0.0016, 0.8333, 0.0143], ["C", 0.9993, 0.3323, 0.0141], ["Si", 0.1672, 0.6673, 0.0561], ["Si", 0.334, 0.0012, 0.0562], ["Si", 0.1673, 0.1676, 0.0555], ["Si", 0.3342, 0.5004, 0.0558], ["Si", 0.4997, 0.8341, 0.0557], ["Si", 0.5007, 0.3336, 0.0552], ["Si", 0.6675, 0.6666, 0.0556], ["Si", 0.8335, 0.0001, 0.0557], ["Si", 0.6664, 0.1672, 0.0552], ["Si", 0.8339, 0.5004, 0.0554], ["Si", 0.0004, 0.8336, 0.0559], ["Si", 0.0002, 0.3335, 0.0558], ["C", 0.1667, 0.5, 0.07], ["C", 0.3333, 0.8333, 0.07], ["C", 0.1667, 1.0, 0.07], ["C", 0.3333, 0.3333, 0.07], ["C", 0.5, 0.6667, 0.07], ["C", 0.5, 0.1667, 0.07], ["C", 0.6667, 0.5, 0.07], ["C", 0.8333, 0.8333, 0.07], ["C", 0.6667, 1.0, 0.07], ["C", 0.8333, 0.3333, 0.07], ["C", 0.0, 0.6667, 0.07], ["C", 0.0, 0.1667, 0.07], ["Si", 0.1667, 0.5, 0.1122], ["Si", 0.3333, 0.8333, 0.1122], ["Si", 0.1667, 1.0, 0.1122], ["Si", 0.3333, 0.3333, 0.1122], ["Si", 0.5, 0.6667, 0.1122], ["Si", 0.5, 0.1667, 0.1122], ["Si", 0.6667, 0.5, 0.1122], ["Si", 0.8333, 0.8333, 0.1122], ["Si", 0.6667, 1.0, 0.1122], ["Si", 0.8333, 0.3333, 0.1122], ["Si", 0.0, 0.6667, 0.1122], ["Si", 0.0, 0.1667, 0.1122], ["C", 0.1667, 0.6667, 0.1263], ["C", 0.3333, 0.0, 0.1263], ["C", 0.1667, 0.1667, 0.1263], ["C", 0.3333, 0.5, 0.1263], ["C", 0.5, 0.8333, 0.1263], ["C", 0.5, 0.3333, 0.1263], ["C", 0.6667, 0.6667, 0.1263], ["C", 0.8333, 0.0, 0.1263], ["C", 0.6667, 0.1667, 0.1263], ["C", 0.8333, 0.5, 0.1263], ["C", 0.0, 0.8333, 0.1263], ["C", 0.0, 0.3333, 0.1263], ["Si", 0.1667, 0.6667, 0.1684], ["Si", 0.3333, 0.0, 0.1684], ["Si", 0.1667, 0.1667, 0.1684], ["Si", 0.3333, 0.5, 0.1684], ["Si", 0.5, 0.8333, 0.1684], ["Si", 0.5, 0.3333, 0.1684], ["Si", 0.6667, 0.6667, 0.1684], ["Si", 0.8333, 0.0, 0.1684], ["Si", 0.6667, 0.1667, 0.1684], ["Si", 0.8333, 0.5, 0.1684], ["Si", 0.0, 0.8333, 0.1684], ["Si", 0.0, 0.3333, 0.1684], ["C", 1.0, 0.5, 0.1823], ["C", 0.1667, 0.8333, 0.1823], ["C", 0.0, 0.0, 0.1823], ["C", 0.1667, 0.3333, 0.1823], ["C", 0.3333, 0.6667, 0.1823], ["C", 0.3333, 0.1667, 0.1823], ["C", 0.5, 0.5, 0.1823], ["C", 0.6667, 0.8333, 0.1823], ["C", 0.5, 1.0, 0.1823], ["C", 0.6667, 0.3333, 0.1823], ["C", 0.8333, 0.6667, 0.1823], ["C", 0.8333, 0.1667, 0.1823], ["Si", 1.0, 0.5, 0.2245], ["Si", 0.1667, 0.8333, 0.2245], ["Si", 0.0, 0.0, 0.2245], ["Si", 0.1667, 0.3333, 0.2245], ["Si", 0.3333, 0.6667, 0.2245], ["Si", 0.3333, 0.1667, 0.2245], ["Si", 0.5, 0.5, 0.2245], ["Si", 0.6667, 0.8333, 0.2245], ["Si", 0.5, 1.0, 0.2245], ["Si", 0.6667, 0.3333, 0.2245], ["Si", 0.8333, 0.6667, 0.2245], ["Si", 0.8333, 0.1667, 0.2245], ["C", 0.1667, 0.6667, 0.2385], ["C", 0.3333, 0.0, 0.2385], ["C", 0.1667, 0.1667, 0.2385], ["C", 0.3333, 0.5, 0.2385], ["C", 0.5, 0.8333, 0.2385], ["C", 0.5, 0.3333, 0.2385], ["C", 0.6667, 0.6667, 0.2385], ["C", 0.8333, 0.0, 0.2385], ["C", 0.6667, 0.1667, 0.2385], ["C", 0.8333, 0.5, 0.2385], ["C", 0.0, 0.8333, 0.2385], ["C", 0.0, 0.3333, 0.2385], ["H", 0.1667, 0.6667, 0.2624], ["H", 0.3333, 0.0, 0.2624], ["H", 0.1667, 0.1667, 0.2624], ["H", 0.3333, 0.5, 0.2624], ["H", 0.5, 0.8333, 0.2624], ["H", 0.5, 0.3333, 0.2624], ["H", 0.6667, 0.6667, 0.2624], ["H", 0.8333, 0.0, 0.2624], ["H", 0.6667, 0.1667, 0.2624], ["H", 0.8333, 0.5, 0.2624], ["H", 0.0, 0.8333, 0.2624], ["H", 0.0, 0.3333, 0.2624], ["O", 0.1707, 0.8334, 0.6474], ["Mg", 0.6788, 0.9716, 0.7604], ["O", 0.0277, 0.6571, 0.82], ["O", 0.2886, 0.8262, 0.786], ["O", 0.3329, 0.6536, 0.7474], ["O", 0.4822, 0.2458, 0.8594], ["O", 0.1479, 0.6362, 0.9163], ["O", 0.5266, 0.0035, 0.7503], ["O", 0.6547, 0.9625, 0.698], ["O", 0.0481, 0.4745, 0.8631], ["O", 0.7498, 0.5739, 0.7653], ["O", 0.6373, 0.2656, 0.8022], ["O", 0.1829, 0.0103, 0.8491], ["Ge", 0.0237, 0.4903, 0.8252], ["Mg", 0.6737, 0.7169, 0.8271], ["Mg", 0.1819, 0.3704, 0.8846], ["O", 0.8185, 0.1589, 0.7794], ["O", 0.6369, 0.8229, 0.6478], ["Ge", 0.128, 0.0214, 0.8859], ["O", 0.8288, 0.837, 0.8013], ["O", 0.1751, 0.3509, 0.963], ["Mg", 0.5022, 0.6611, 0.9384], ["O", 0.4174, 0.8965, 0.8404], ["O", 0.6573, 0.3232, 0.6473], ["Ge", 0.6058, 0.9481, 0.8394], ["Mg", 0.1268, 0.5032, 0.7365], ["Ge", 0.8322, 0.9909, 0.7002], ["Mg", 0.3681, 0.0947, 0.8284], ["O", 0.8297, 0.6728, 0.6471], ["O", 0.6731, 0.7079, 0.9106], ["O", 0.4851, 0.2702, 0.7499], ["Ge", 0.3542, 0.7529, 0.8109], ["Ge", 0.7968, 0.7535, 0.7662], ["O", 0.5502, 0.8264, 0.8061], ["Ge", 0.4429, 0.3727, 0.8419], ["O", 0.9871, 0.1627, 0.6901], ["O", 0.7413, 0.1238, 0.8384], ["Mg", 0.6651, 0.6328, 0.6756], ["O", 0.1354, 0.4664, 0.6935], ["Ge", 0.9776, 0.3306, 0.6725], ["O", 0.3256, 0.1578, 0.9618], ["Mg", 0.2416, 0.3534, 0.7998], ["O", 0.8263, 0.1556, 0.9638], ["Ge", 0.7705, 0.8681, 0.892], ["O", 0.9975, 0.9939, 0.9636], ["O", 0.5236, 0.1652, 0.697], ["Mg", 0.1646, 0.6626, 0.6728], ["Ge", 0.0906, 0.7406, 0.7846], ["O", 0.0404, 0.6097, 0.7575], ["Mg", 0.3432, 0.8291, 0.7357], ["O", 0.0442, 0.6986, 0.6996], ["Ge", 0.1747, 0.509, 0.9412], ["Mg", 0.3344, 1.0, 0.6717], ["O", 0.8777, 0.5768, 0.9066], ["Mg", 0.8018, 0.2058, 0.9239], ["O", 0.0504, 0.1568, 0.804], ["O", 0.3417, 0.6702, 0.6483], ["O", 0.7848, 0.0183, 0.9094], ["O", 0.8245, 0.8309, 0.6921], ["Ge", 0.9957, 0.1661, 0.7672], ["O", 0.0259, 0.5069, 0.964], ["O", 0.5203, 0.3832, 0.912], ["O", 0.2867, 0.9779, 0.7359], ["Mg", 0.5733, 0.402, 0.7843], ["Ge", 0.6855, 0.3333, 0.6853], ["O", 0.6528, 0.8349, 0.8586], ["Ge", 0.1572, 0.1599, 0.6711], ["O", 0.866, 0.0272, 0.7412], ["O", 0.6493, 0.8238, 0.9645], ["O", 0.7239, 0.2791, 0.8944], ["O", 0.8482, 0.1924, 0.647], ["O", 0.1371, 0.0036, 0.6952], ["Ge", 0.3217, 0.0049, 0.9419], ["O", 0.1543, 0.9254, 0.9151], ["O", 0.1086, 0.3533, 0.7629], ["Mg", 0.328, 0.3014, 0.7355], ["O", 0.6789, 0.349, 0.9611], ["Ge", 0.479, 0.122, 0.7353], ["O", 0.02, 0.0099, 0.6471], ["O", 0.429, 0.0755, 0.909], ["O", 0.5944, 0.5191, 0.8259], ["O", 0.2224, 0.5641, 0.8125], ["Mg", 0.0304, 0.9751, 0.8187], ["Ge", 0.5512, 0.2531, 0.897], ["Mg", 0.0246, 0.7269, 0.9357], ["O", 0.2847, 0.2985, 0.6944], ["O", 0.3299, 0.6557, 0.9633], ["O", 0.4227, 0.4684, 0.7645], ["O", 0.1842, 0.8479, 0.9644], ["Ge", 0.4729, 0.6177, 0.7409], ["O", 0.1576, 0.3166, 0.6467], ["Ge", 0.1154, 0.9701, 0.7353], ["O", 0.9365, 0.9163, 0.8741], ["Mg", 0.3352, 0.3314, 0.9351], ["O", 0.1028, 0.9079, 0.7842], ["O", 0.8499, 0.6702, 0.9626], ["Mg", 0.8847, 0.5983, 0.7266], ["Mg", 0.3307, 0.4829, 0.6737], ["O", 0.9411, 0.8126, 0.7401], ["O", 0.3086, 0.4989, 0.917], ["O", 0.4924, 0.6089, 0.7028], ["Mg", 0.9919, 0.8151, 0.6725], ["O", 0.4977, 0.507, 0.6479], ["O", 0.6411, 0.7668, 0.7544], ["Mg", 0.6973, 0.5193, 0.9357], ["O", 0.5028, 0.5019, 0.9625], ["O", 0.3734, 0.2656, 0.8085], ["Ge", 0.5168, 0.861, 0.6697], ["O", 0.4694, 0.999, 0.9624], ["Mg", 0.8268, 0.9833, 0.9498], ["Ge", 0.7909, 0.257, 0.8076], ["O", 0.3027, 0.4086, 0.8479], ["O", 0.7043, 0.49, 0.7008], ["O", 0.3659, 0.8345, 0.6922], ["O", 0.0082, 0.3589, 0.9141], ["O", 0.8395, 0.3256, 0.6974], ["O", 0.1428, 0.1345, 0.7496], ["O", 0.4966, 0.9897, 0.6465], ["Ge", 0.9833, 0.5011, 0.8987], ["O", 0.0109, 0.4879, 0.6471], ["O", 0.3072, 0.1497, 0.6479], ["O", 0.1863, 0.1959, 0.8987]]}, "definitions": "The barrier for holes is the channel's valence edge less the insulator's, and that for electrons is the insulator's conduction edge less the channel's. By our own rule, the glass's valence edge passes over one filled level for every 20 anions, which in oxides usually puts it 0.2 to 0.7 eV under the highest, and with nitrogen can put it further. Its conduction edge passes over up to as many empty levels that are spread over fewer than ten atoms.", "run_times": ["r²SCAN and HSE06 on the channel's crystal (8 atoms): 8 s on 16 vCPUs (Intel Xeon).", "melt, quench and vibrations of the glass with PET-MAD, 6 runs (120 atoms): 2,277 to 2,876 s each on 4 vCPUs (AMD EPYC).", "r²SCAN relaxation of the glass in the DFT code, 6 runs (120 atoms): 166 to 656 s each on 16 vCPUs (AMD EPYC, Intel Xeon).", "levels of the glass in the DFT code, once with HSE06 and twice with dielectric-dependent PBE0, 6 runs (120 atoms): 335 to 704 s each on 16 vCPUs (AMD EPYC).", "melt and quench of the insulator on the channel with PET-MAD, 10 runs (290 atoms): 1,160 to 1,553 s each on 16 vCPUs (AMD EPYC).", "r²SCAN relaxation of the stack in the DFT code, 10 runs (386 atoms): 234 to 552 s each on 16 vCPUs (Intel Xeon)."]}